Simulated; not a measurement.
{"formula": "CoNi2Ga6", "space_group": "P-3m1", "property": "orbital make-up of the electronic states", "method": {"name": "r²SCAN, with Löwdin's projections of the states", "program": "our DFT code", "known_error": "In our tests on 61 crystals, our DFT code and VASP agreed within 0.05 eV on a centre and 1 point on a share nine times in ten, but another choice of orbitals often changes a share by 10 to 60% of itself, and typically moves a centre by 0.1 eV, or by 0.3 for an early metal's d and 0.7 for a metal's p."}, "notes": ["Our DFT code projects the states on free atoms' orbitals, made orthogonal by Löwdin's method, and our own script averages over energy, so counts and shares are approximate.", "A shell's centre is the mean energy of the middle 80% of its filled states, over all its element's atoms, and its marks are the means around their 10% and 90% points. Its count includes its share of the bonds, so a formally empty shell has one too.", "Energies are from the Fermi level, and states are counted down to −12 eV, or −17 for Ga 4s and Ga 4p. A shell may have gaps between its marks, so its centre is a mean and needn't be a level. Weight in a distant band can pull a mark far out, and the centre too.", "Densities of states are of both spins, and are converged to about 5%, except beside narrow peaks and in dips. Those at the Fermi level are averaged over about 0.1 eV, so beside a steep edge they take in its tail.", "The rest of the states lies in shells that aren't named, such as most elements' outer s, or in no orbital, as between the atoms. Most metals' empty p shells aren't projected on, so their neighbours' counts and shares take in part of that weight.", "The remaining notes are on the crystal's structure and ground state.", "r²SCAN puts the magnetic metals Cr, Fe and Co too low in energy beside many of their compounds, so one that has been made can seem unstable, most of all where that element is among its competing phases."], "caution": "The crystal's structure or ground state is in some doubt; see the notes after the results.", "structure": {"cell": {"a": 3.97, "c": 9.754}, "sites": [["Co", "1a", 0, 0, 0], ["Ni", "2d", "1/3", "2/3", 0.3337], ["Ga", "2c", 0, 0, 0.2474], ["Ga", "2d", "1/3", "2/3", 0.0819], ["Ga", "2d", "1/3", "2/3", 0.5834]], "relaxed_in": "r²SCAN", "starting_structure": "a calculated one from the Alexandria database"}, "values": {"filled_shells": {"Co 3d": {"electrons_per_atom": 8.0, "centre_eV": -1.48, "lower_mark_eV": -3.2, "upper_mark_eV": -0.5}, "Ni 3d": {"electrons_per_atom": 8.9, "centre_eV": -2.16, "lower_mark_eV": -3.5, "upper_mark_eV": -1.2}, "Ga 4s": {"electrons_per_atom": 1.1, "centre_eV": -6.61, "lower_mark_eV": -9.9, "upper_mark_eV": -2.8}, "Ga 4p": {"electrons_per_atom": 2.1, "centre_eV": -3.8, "lower_mark_eV": -8.5, "upper_mark_eV": -0.7}}, "states_at_the_fermi_level_per_eV_per_atom": 0.47, "mean_states_per_eV_per_atom_in_ranges_from_the_fermi_level": {"−1.5 to 0 eV": 0.78, "−0.3 to 0 eV": 0.51, "0 to 0.3 eV": 0.45, "0 to 1.5 eV": 0.34}, "shares_at_the_fermi_level_percent": {"Ga 4p": 42, "Co 3d": 27, "Ni 3d": 19, "Ga 4s": 7, "the rest": 5}, "states_at_the_fermi_level_per_eV_per_atom_of_its_element": {"Co 3d": 1.12, "Ni 3d": 0.4, "Ga 4s": 0.048, "Ga 4p": 0.3}}, "ground_state": {"method": "r²SCAN", "program": "our DFT code", "energy_above_hull_meV_per_atom": 86, "magnetic_order": "antiferromagnetic", "kind_of_order_is_decided_in_this_method": false}, "notes_on_the_results": {"notes": ["Within 1.5 eV of the Fermi level the density of states, per eV and atom and averaged over about 0.1 eV, is highest (1.25) at the lower end of that range. Within 1.5 eV of the Fermi level it is lowest (0.26) at the upper end of that range.", "The remaining notes are on the crystal's structure and ground state.", "The magnetic order is undecided, since the lowest states are too close to rank with confidence. Only some starts reach its moments, and DFT often gives such a metal moments that the real one lacks, so this one's may not be real."]}, "run_times": {"this_property": ["Our DFT code, r²SCAN single point with density of states, 2 runs (18 atoms, 2,890-point k-mesh for the density of states, spin-polarised): 3.1 min (486 k-points) and 14 min (1,764 k-points) on 16 vCPUs (AMD EPYC)."]}}